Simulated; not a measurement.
{"formula": "Ca3MnN3", "space_group": "P6_3/m", "property": "magnetic ordering temperature, exchange couplings and magnons", "method": {"name": "r²SCAN fit to collinear orders' energies, with a classical Monte Carlo", "program": "The DFT code and UppASD 6.0.2", "known_error": "On insulators in our tests, it came within a quarter of the measured ordering temperature for 8 of 17, and was mostly too high."}, "notes": ["The couplings are from the energies of collinear orders, with the relaxed crystal held. 12 runs were made, in cells of up to 28 atoms. The k-meshes have 40 to 96 points.", "The magnons are from linear spin-wave theory without anisotropy.", "The Curie–Weiss temperature is much rougher than an ordering temperature, and can have the wrong sign where couplings compete.", "A coupling's neighbours are the number of such pairs that an atom of its first site has, on average.", "With the same couplings, quantum spins S would have mean-field and Curie–Weiss temperatures (S + 1)/S times as large as these classical ones.", "For Cr, Mn, Fe and Ni, r²SCAN's couplings are about 1.2 to 2.2 times too strong (judging by Alaei et al., arXiv:2504.15764). Classical spins order too low, which partly hides that in the temperature.", "The remaining notes are on the crystal's structure and ground state.", "r²SCAN can choose the wrong magnetic order, or give one to a crystal that really has none."], "caution": "Some of these results are doubtful; see the notes after them.", "structure": {"cell": {"a": 7.161, "c": 5.005}, "sites": [["Ca", "6h", 0.3665, 0.0947, 0.25], ["Mn", "2c", "1/3", "2/3", 0.25], ["N", "6h", 0.1118, 0.7116, 0.25]], "relaxed_in": "r²SCAN", "starting_structure": "a calculated one from the Open Quantum Materials Database"}, "values": {"neel_temperature_K": 34, "mean_field_temperature_K": 51, "curie_weiss_temperature_K": -59, "model_keeps_the_order": true, "magnon_bandwidth_meV": 14, "fastest_magnon_speed_km_per_s": 5.5, "slowest_magnon_speed_km_per_s": 4.6, "mean_spins_with_what_they_induce_μB": {"Mn": 2.0}, "chief_couplings": [{"pair": "Mn–Mn", "distance_Å": 4.83, "neighbours": 6, "spins": "opposed", "J_meV": -2.56}, {"pair": "Mn–Mn", "distance_Å": 5.0, "neighbours": 2, "spins": "parallel", "J_meV": -0.52}, {"pair": "Mn–Mn", "distance_Å": 8.64, "neighbours": 6, "spins": "opposed", "J_meV": 0.18}]}, "measured": ["Measured on Ca3MnN3 (phase not stated): Néel temperature 85 K."], "ground_state": {"method": "r²SCAN", "program": "dft", "energy_above_hull_meV_per_atom": 24, "magnetic_order": "antiferromagnetic"}, "notes_on_the_results": {"notes": ["They are fitted to E = −Σ J e·e over pairs of unit vectors, so a positive J favours parallel spins. There are 5 couplings, out to 8.7 Å, which take in those of longer bonds. Of the couplings, 2 are too small to tell from none, and taken as none. The fit has no separate term for one bond within that reach, at 8.57 Å, so its coupling is either missing or taken in by others. The fit misses the energies by 0.39 meV per spin, where those energies span 15 meV per spin. So large a misfit could hide weak couplings that matter, so the results are rough.", "All of one atom's couplings add up to: Mn +13.2 meV. In such a sum each counts as positive where it favours this order. In the model, parallel spins lie 14 meV per spin above this order, with the structure held.", "In the model this order is stable against every small turn, so no spiral, canting or other order lies lower.", "The remaining notes are on the crystal's structure and ground state.", "The crystal lies 24 meV per atom above another structure of this formula, one from the Materials Project in space group Cmcm.", "Calculated moments can open a gap as narrow as this crystal's in one that is really a metal, as r²SCAN's do in TaSe₂, though a real gap may also be wider."]}, "run_times": {"this_property": ["r²SCAN single point, 2 runs (14 atoms, 96 k-points, spin-polarised): 21 to 24 s each on 4 vCPUs (AMD EPYC).", "r²SCAN single point, 10 runs (28 atoms, spin-polarised): from 10 s (48 k-points) to 34 s (45 k-points) on 16 vCPUs (AMD EPYC), summing to 2.9 min.", "UppASD, classical Heisenberg Monte Carlo temperature scan with the model's ground state and spin waves (2 spins and 14 couplings per cell, supercells of some thousands of spins): 26 s on 16 vCPUs (AMD EPYC).", "Together these used 57 vCPU-minutes."]}}